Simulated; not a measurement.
{"formula": "Ba3Pd2Au3", "space_group": "Cmcm", "property": "orbital make-up of the electronic states", "method": {"name": "r²SCAN, with Löwdin's projections of the states", "program": "our DFT code", "known_error": "In our tests on 61 crystals, our DFT code and VASP agreed within 0.05 eV on a centre and 1 point on a share nine times in ten, but another choice of orbitals often changes a share by 10 to 60% of itself, and typically moves a centre by 0.1 eV, or by 0.3 for an early metal's d and 0.7 for a metal's p."}, "notes": ["Our DFT code projects the states on free atoms' orbitals, made orthogonal by Löwdin's method, and our own script averages over energy, so counts and shares are approximate.", "A shell's centre is the mean energy of the middle 80% of its filled states, over all its element's atoms, and its marks are the means around their 10% and 90% points. Its count includes its share of the bonds, so a formally empty shell has one too.", "Energies are from the Fermi level, and states are counted down to −12 eV, or −17 for Ba 5p. A shell may have gaps between its marks, so its centre is a mean and needn't be a level. Weight in a distant band can pull a mark far out, and the centre too.", "Densities of states are of both spins, and are converged to about 5%, except beside narrow peaks and in dips. Those at the Fermi level are averaged over about 0.1 eV, so beside a steep edge they take in its tail.", "The empty d shell of Ba is projected on for the shares, and not for the counts.", "The d shell of Ba is wide enough to take in part of the neighbours' states, so its weight at the Fermi level can be too high.", "These states are calculated without spin–orbit coupling, which would split Au 5d and Ba 5p."], "caution": "Some of these results are doubtful; see the notes after them.", "structure": {"cell": {"a": 4.603, "b": 11.788, "c": 17.104}, "sites": [["Ba", "4c", 0, 0.0956, 0.25], ["Ba", "8f", 0, 0.3709, 0.0877], ["Pd", "8f", 0, 0.3311, 0.6201], ["Au", "4c", 0, 0.8086, 0.25], ["Au", "8f", 0, 0.0854, 0.056]], "relaxed_in": "r²SCAN", "starting_structure": "a calculated one from the Alexandria database"}, "values": {"filled_shells": {"Ba 5p": {"electrons_per_atom": 6.0, "centre_eV": -13.83, "lower_mark_eV": -14.0, "upper_mark_eV": -13.6}, "Pd 4d": {"electrons_per_atom": 9.7, "centre_eV": -2.29, "lower_mark_eV": -4.2, "upper_mark_eV": -1.6}, "Au 5d": {"electrons_per_atom": 9.8, "centre_eV": -4.4, "lower_mark_eV": -5.1, "upper_mark_eV": -3.1}}, "states_at_the_fermi_level_per_eV_per_atom": 0.31, "mean_states_per_eV_per_atom_in_ranges_from_the_fermi_level": {"−1.5 to 0 eV": 0.42, "−0.3 to 0 eV": 0.31, "0 to 0.3 eV": 0.37, "0 to 1.5 eV": 0.55}, "shares_at_the_fermi_level_percent": {"Ba 5d": 42, "Pd 4d": 9, "Au 5d": 6, "the rest": 43}, "states_at_the_fermi_level_per_eV_per_atom_of_its_element": {"Ba 5d": 0.35, "Pd 4d": 0.11, "Au 5d": 0.051}}, "ground_state": {"method": "r²SCAN", "program": "our DFT code", "energy_above_hull_meV_per_atom": 17, "magnetic_order": "none"}, "notes_on_the_results": {"notes": ["Within 1.5 eV of the Fermi level the density of states, per eV and atom and averaged over about 0.1 eV, is highest (0.90) at −1.40 eV. It stays above half of that from −2.58 to −1.23 eV, which reaches beyond those 1.5 eV. Within 1.5 eV of the Fermi level it is lowest (0.26) at −1.10 eV.", "The rest of the states lies in shells that aren't named, such as most elements' outer s, or in no orbital, as between the atoms. At the Fermi level it is so large that the named shells are a poor description. Most metals' empty p shells aren't projected on, so their neighbours' counts and shares take in part of that weight."]}, "run_times": {"this_property": ["Our DFT code, r²SCAN single point with density of states, 2 runs (16 atoms, 192 k-points, 900-point k-mesh for the density of states): 1.8 to 2.3 min each on 16 vCPUs.", "Of these, the runs added for the analysis of the shells (methods run: r²SCAN) used 36 vCPU-minutes.", "Of these, the runs added for the analysis of the Fermi level (methods run: r²SCAN) used 29 vCPU-minutes.", "A calculation may also rest on runs that weren't added for it."]}}